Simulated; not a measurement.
{"formula": "In4Ga5Bi", "space_group": "Pmmn", "property": "electric field gradients and quadrupole couplings", "method": {"name": "r²SCAN", "program": "dft", "known_error": "In our tests on 74 crystals, 83 quadrupole couplings of various elements lay typically 10% from the measured ones, and within 25% four times in five, though small ones can be far off."}, "notes": ["The gradients are for atoms at rest. Vzz is the tensor's principal value of largest size. A coupling is the size of eQVzz/h, for the isotope's tabulated quadrupole moment Q (Stone, IAEA, INDC(NDS)-0833, 2021, and for Bi arXiv:2503.19488). A site's number counts its element's sites in the structure's order. The gradients are calculated with harder PAW data than usual, which can change the gradients at elements other than Bi by about a tenth.", "Spin–orbit coupling is left out, which can move the gradients at and beside In and Bi. In our tests it moved some heavy elements' by next to nothing, and Bi's in Bi₂Se₃ by over half."], "caution": "Some of these results are doubtful; see the notes after them.", "structure": {"origin_choice": 2, "cell": {"a": 8.702, "b": 12.185, "c": 4.46}, "sites": [["In", "4e", 0.25, 0.5466, 0.1437], ["In", "4f", 0.0269, 0.25, 0.022], ["Ga", "2a", 0.25, 0.25, 0.4751], ["Ga", "8g", 0.0914, 0.0644, 0.6594], ["Bi", "2b", 0.25, 0.75, 0.5468]], "relaxed_in": "r²SCAN", "starting_structure": "a calculated one from the Alexandria database"}, "values": {"sites": {"In1": {"Vzz_1e21_V_per_m2": -11.1, "asymmetry": 0.47, "isotope": "115In", "quadrupole_coupling_size_MHz": 207, "highest_NQR_line_MHz": 33.8}, "In2": {"Vzz_1e21_V_per_m2": -2.95, "asymmetry": 0.51, "isotope": "115In", "quadrupole_coupling_size_MHz": 55.0, "highest_NQR_line_MHz": 8.98}, "Ga1": {"Vzz_1e21_V_per_m2": -0.71, "asymmetry": 0.11, "isotope": "69Ga", "quadrupole_coupling_size_MHz": 2.95, "highest_NQR_line_MHz": 1.48}, "Ga2": {"Vzz_1e21_V_per_m2": 5.72, "asymmetry": 0.74, "isotope": "69Ga", "quadrupole_coupling_size_MHz": 23.6, "highest_NQR_line_MHz": 12.8}, "Bi": {"Vzz_1e21_V_per_m2": 6.65, "asymmetry": 0.14, "Vzz_axis": "along c", "isotope": "209Bi", "quadrupole_coupling_size_MHz": 67.9, "highest_NQR_line_MHz": 11.3}}}, "ground_state": {"method": "r²SCAN", "program": "dft", "energy_above_hull_meV_per_atom": 97, "magnetic_order": "none"}, "notes_on_the_results": {"notes": ["At Bi, a coarser mesh of k-points changes the gradient by 21%.", "By Löwdin's projections, Bi's p orbital along the axis of Vzz holds 1.01 electrons, and the two across it 1.03 each on average. These counts move charge from anions to cations, so they compare only between sites with like neighbours, and to about 0.03 electron. In our tests an imbalance of under 0.2 electron followed the gradient poorly.", "At In1, In2, Ga1 and Ga2, a coarser mesh of k-points may change the gradient by up to a quarter, or by 0.04 × 10²¹ V/m² where it is small.", "The remaining notes are on the crystal's structure and ground state.", "The crystal's relaxation moved far from the starting structure."]}, "run_times": {"this_property": ["r²SCAN single point with electric field gradients, 2 runs (20 atoms, 800 eV cutoff): 1.9 min (192 k-points) and 3.5 min (400 k-points) on 16 vCPUs (Intel Xeon).", "r²SCAN single point (20 atoms, 192 k-points): 55 s on 16 vCPUs (Intel Xeon).", "Together these used 1.7 vCPU-hours."]}}